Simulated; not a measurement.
{"material": "amorphous Zr₇₉Ba₂₁ oxide", "nominal_atomic_percent": {"Ba": 7.53, "O": 64.16, "Zr": 28.32}, "how_its_cells_were_made": "The learned potential PET-MAD-S 1.6 cooled 6 melts of about 99 atoms (starting temperature 3900 to 4200 K) at 85 to 93 K/ps, with its pressure corrected to DFT's, to 45% of their starting temperature, and then to 300 K in a few ps. VASP, in r²SCAN+rVV10 without spin, then relaxed each glass's atoms and volume at 0 K. Springs kept the hot anions from pairing. So fast a quench leaves more disorder than a real glass has, and the composition may really crystallise or unmix.", "cell": "Number 5 of 6. One cell's values scatter about the glass's.", "atoms_in_the_cell": {"Ba": 7, "O": 63, "Zr": 28}, "structure": {"method": "A learned potential's quench, last relaxed in r²SCAN+rVV10 by our DFT code.", "cubic_cell_side_angstrom": 11.111, "positions_angstrom": {"Ba": [[0.9, 4.29, 6.45], [10.43, 8.07, 1.21], [9.77, 0.21, 3.18], [10.57, 0.66, 9.96], [9.13, 4.62, 3.1], [3.53, 7.73, 0.31], [1.28, 11.02, 6.26]], "O": [[10.43, 4.98, 9.85], [8.96, 2.34, 0.31], [9.21, 10.11, 0.36], [4.99, 1.24, 8.62], [0.33, 9.32, 4.15], [6.81, 2.89, 9.91], [9.01, 9.41, 5.1], [8.06, 8.44, 8.46], [6.68, 0.07, 0.09], [6.3, 2.93, 6.85], [3.92, 11.0, 6.85], [4.62, 1.91, 0.34], [1.57, 0.5, 3.67], [3.83, 10.62, 2.39], [4.42, 8.44, 6.93], [2.51, 2.25, 1.69], [8.15, 10.99, 8.99], [8.89, 2.6, 8.32], [8.38, 7.47, 10.73], [3.46, 5.92, 4.0], [11.09, 7.66, 9.81], [6.75, 9.26, 6.3], [7.17, 6.72, 2.76], [2.59, 8.95, 9.14], [10.95, 1.94, 5.17], [1.58, 3.14, 10.12], [1.29, 10.37, 1.21], [2.57, 4.97, 1.32], [5.79, 9.32, 9.07], [5.48, 6.64, 9.8], [2.28, 6.12, 9.75], [2.78, 6.18, 7.29], [1.85, 7.77, 2.27], [7.71, 6.83, 6.28], [6.32, 9.54, 3.62], [10.33, 8.78, 7.37], [9.46, 7.04, 4.14], [5.26, 0.94, 4.93], [6.33, 8.61, 0.82], [6.3, 3.36, 2.03], [8.08, 5.4, 8.56], [6.74, 0.87, 2.47], [1.07, 3.98, 3.75], [1.63, 8.39, 6.47], [8.3, 2.15, 4.26], [5.53, 5.76, 7.31], [7.94, 4.94, 0.47], [4.19, 4.23, 10.43], [2.7, 2.25, 5.75], [9.15, 4.13, 6.04], [5.47, 7.31, 4.82], [7.68, 0.72, 6.56], [3.67, 3.5, 7.93], [10.15, 0.41, 7.24], [4.22, 3.24, 3.49], [1.13, 6.55, 4.83], [2.56, 0.64, 9.78], [3.36, 9.13, 4.56], [10.91, 6.41, 7.35], [6.64, 4.44, 4.61], [5.07, 5.7, 1.55], [4.24, 10.23, 11.07], [0.08, 5.55, 1.51]], "Zr": [[5.09, 9.93, 5.34], [3.19, 7.29, 5.59], [5.73, 10.31, 1.75], [10.76, 7.9, 5.49], [7.36, 4.8, 6.64], [1.59, 5.81, 2.95], [9.52, 6.98, 8.75], [8.7, 10.05, 7.1], [4.19, 3.67, 1.42], [4.45, 1.89, 6.62], [6.19, 7.73, 7.69], [6.35, 2.35, 3.87], [1.4, 7.54, 8.31], [9.28, 2.07, 6.14], [7.11, 1.52, 8.39], [8.69, 3.96, 9.97], [2.86, 0.41, 0.75], [5.47, 5.74, 3.58], [1.09, 4.89, 10.88], [6.77, 6.52, 0.54], [3.53, 2.48, 9.66], [2.0, 9.66, 3.09], [4.13, 5.41, 8.75], [6.98, 1.98, 0.63], [4.07, 10.26, 8.93], [7.65, 9.47, 10.39], [2.21, 2.37, 3.76], [7.59, 7.97, 4.52]]}}, "density": {"method": "The volume that VASP's r²SCAN+rVV10 gave after the learned potential's quench.", "known_error": "It was 4% from the measured density (root mean square) in 45 oxide glasses and dense films.", "g_per_cm3": 5.48}, "thermal_conductivity": {"method": "Calculated by the harmonic theory of Allen and Feldman, in r²SCAN+rVV10 without spin, by our plane-wave PAW DFT code. That relaxed the cell's atoms again at its volume, to 0.003 eV/Å, and found its force constants by perturbation theory, at 500 eV and Γ. They were interpolated to 4×4×4 wavevectors, with the long-ranged forces of the Born charges. A mode's diffusivity sums its couplings to the others by the heat flux, and we gave that sum's delta function a Gaussian's standard deviation of 1.1 meV, which is four spacings of the lower half of the modes. The modes have Bose–Einstein statistics, and the structure is frozen at every temperature. Anharmonicity, the long free paths of sound waves, any electrons' heat and a film's interfaces are left out.", "known_error": "It usually reads low, and it failed its check on films. For about 55 bulk oxide glasses at room temperature, it gave a median 0.8 of the measured value, and 0.65 to 1.1 for eight in ten. About a quarter of those were measured as diffusivities, which we multiplied by our own heat capacities. For 19 oxide and nitride films the median was 0.8 too, but that range was 0.5 to 1.6, and it predicted the changes between one laboratory's films no better than assuming none. In–Zn and In–Ga–Zn oxides read 0.45 to 0.75, and no oxide of Hf or Zr could be checked. Other temperatures are nearly unchecked, and the cold values can be much lower still, as Si₃N₄'s was at 100 K.", "cautions": ["Some of these results are doubtful; see the notes after them."], "at_300_k_w_per_m_k": 0.852, "along_x_y_and_z_at_300_k_w_per_m_k": [0.775, 0.934, 0.848], "by_temperature_w_per_m_k": {"100 K": 0.428, "150 K": 0.596, "200 K": 0.715, "250 K": 0.796, "300 K": 0.852, "400 K": 0.92, "500 K": 0.957, "600 K": 0.979}, "notes_on_the_results": {"cautions": ["In this cell, some interpolated modes away from Γ are imaginary, and are left out."]}}, "dielectric_response": {"method": "Perturbation theory in r²SCAN+rVV10 by our DFT code, on a shifted 2×2×2 mesh, with the ions' part from the harmonic modes at Γ. One soft mode can dominate that part in a cell.", "known_error": "These weren't themselves checked against measurements. In 356 oxide cells both constants were a median 2% above those of a method in VASP, whose static constant erred by about 25% against measured oxides. That one was 1.6 to 1.8 times too high for five of nine films with much La or Zr, and only 0.4 to 0.6 of the four highest measured constants, those of Nb₂O₅, SrTa₂O₆, LaLuO₃ and a bismuth borate.", "electronic_dielectric_constant": 4.36, "static_dielectric_constant": 23.4, "mean_born_charges_e": {"Ba": 2.82, "O": -2.55, "Zr": 5.04}}, "run_times": ["r²SCAN+rVV10 relaxation, perturbation theory with a field and Allen–Feldman sums in our DFT code (98 atoms): 528 s on 16 vCPUs (AMD EPYC)."]}